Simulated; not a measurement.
{"formula": "V2FeGe", "space_group": "Ama2", "property": "surface energy and work function", "of": {"face": "(0 1 1)", "terminations": ["Fe, with V2Ge at 1.19 Å beneath it as cut", "VFeGe, with V at 1.13 Å beneath it as cut"]}, "method": {"name": "r²SCAN on a slab", "program": "dft", "known_error": "In our r²SCAN tests on four faces of Fe and Ni, work functions were 0.25 to 1.0 eV too low, and Fe's mean surface energy matched measurement; other magnets' are untested."}, "notes": ["The slab was started in the crystal's magnetic order, and no other was tried at the face.", "The surface stress is rough: in our test on one face of a metal, it went from 0.8 to 1.9 N/m with the mesh and the thickness.", "The moments are sizes, for each element's outermost atoms, however deep those lie. Each is within a sphere whose radius is about 0.4 of its atom's shortest bond, so a change in that bond at the face changes the value by that alone.", "The cut breaks 23.0 V–Fe (2.30 to 2.93 Å), 13.8 Fe–Ge (2.60 to 2.61 Å), 13.8 V–Ge (2.61 to 2.62 Å), 9.2 Fe–Fe (2.87 Å) and 9.2 V–V (2.90 Å) bonds per nm², for the two new faces together.", "The slab's two sides differ, so its energy and stress are their means, and any pair of numbers is in the order of the terminations.", "The slab is bare and stoichiometric. A learned potential (PET-OMat) chose its cut and starting positions, from which r²SCAN relaxed it, with its middle held. A reconstruction may have been missed, and no other thickness was tried.", "The remaining notes are on the crystal's structure and ground state.", "r²SCAN puts the magnetic metals Cr, Fe and Co too low in energy beside many of their compounds, so one that has been made can seem unstable, most of all where that element is among its competing phases.", "r²SCAN can give a metal moments that are too large, or that the real one lacks, and can choose the wrong order."], "structure": {"cell": {"a": 4.634, "b": 6.624, "c": 6.631}, "sites": [["V", "4a", 0, 0, 0], ["V", "4b", 0.25, 0.1194, 0.3711], ["Fe", "4b", 0.25, 0.3725, 0.1153], ["Ge", "4b", 0.25, 0.2452, 0.7449]], "relaxed_in": "r²SCAN", "starting_structure": "a calculated one from the Materials Project", "slab": {"atoms": 48, "thickness_A": 14.1, "surface_cell": {"a": 4.63, "b": 9.37, "gamma": 90.0}}}, "values": {"mean_surface_energy_J_per_m2": 2.09, "work_function_eV": [4.03, 4.55], "mean_tensile_surface_stress_averaged_over_directions_N_per_m": 1.5, "outer_atoms_move_out_from_slab_middle_A": [{"Fe": -0.09}, {"V": -0.11, "Fe": -0.22, "Ge": 0.07}], "moment_within_spheres_of_topmost_atoms_μB": [{"Fe": 2.65}, {"Fe": 2.26}], "their_moment_within_spheres_in_the_crystal_μB": [{"Fe": 2.11}, {"Fe": 2.11}]}, "ground_state": {"method": "r²SCAN", "program": "dft", "energy_above_hull_meV_per_atom": 70, "magnetic_order": "antiferromagnetic"}, "notes_on_the_results": {"notes": ["Another cut of this face gives 2.12 J/m², as the mean of its two sides."]}, "run_times": {"this_property": ["The learned potential PET-OMat, first guess at the structure, which DFT may not use (16 atoms): 10 s on 4 vCPUs (AMD EPYC).", "The learned potential PET-OMat, screening and relaxations of candidate slabs, 3 runs (at most 96 atoms): from 46 s (1 face) to 3.1 min (15 faces) on 16 vCPUs (Intel Xeon), summing to 4.9 min.", "r²SCAN relaxation in a fixed cell, 6 runs (spin-polarised, cell with vacuum): from 3.6 min (32 atoms, 48 k-points, 5 steps) to 16 min (48 atoms, 36 k-points, 6 steps) on 16 vCPUs (Intel Xeon), summing to 53 min.", "r²SCAN single point, 10 runs (spin-polarised): from 53 s (32 atoms, 108 k-points, cell with vacuum) to 22 min (96 atoms, 36 k-points, cell with vacuum) on 16 vCPUs, summing to 58 min.", "Together these used 31 vCPU-hours.", "These runs were for 6 cuts of its faces together."]}}